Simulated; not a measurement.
{"formula": "SrCeSiO5", "space_group": "C2/c", "property": "spin–orbit splittings at the band edges", "method": {"name": "r²SCAN with spin–orbit coupling", "program": "dft", "known_error": "In our tests on 11 semiconductors with no atom heavier than tellurium, r²SCAN's split-off energies were typically 5% under the measured ones (in Carrier and Wei, arXiv:cond-mat/0403409), while its gaps are usually too narrow, and its spin splittings have had only one test against measurement (Sakano et al., arXiv:1205.3005)."}, "notes": ["The bands, and so the gap, were made self-consistent with spin–orbit coupling, with no atom moved.", "The crystal has an inversion, which with time reversal keeps every level twofold, so no band's spins are split.", "Coordinates of k are in the reciprocal axes of the conventional cell.", "The remaining notes are on the crystal's structure and ground state.", "The gap in r²SCAN is typically 20 to 30% too narrow, by our tests."], "structure": {"cell": {"a": 6.971, "b": 9.526, "c": 7.655, "beta": 110.75}, "sites": [["Sr", "4e", 0, 0.3434, 0.25], ["Ce", "4a", 0, 0, 0], ["Si", "4e", 0, 0.6817, 0.25], ["O", "4e", 0, 0.091, 0.25], ["O", "8f", 0.1105, 0.2176, 0.6383], ["O", "8f", 0.1626, 0.424, 0.9016]], "relaxed_in": "r²SCAN", "starting_structure": "a calculated one from the Alexandria database"}, "values": {"r²SCAN_gap_without_the_coupling_eV": 2.48, "r²SCAN_gap_with_the_coupling_eV": 2.38, "valence_top_at": "Γ", "conduction_bottom_at": "near k = (0.54, 0.04, 0.08)", "valence_spin_splitting_meV": 0, "valence_spin_splitting_coefficient_α_eV_Å": 0, "conduction_spin_splitting_meV": 0, "conduction_spin_splitting_coefficient_α_eV_Å": 0}, "ground_state": {"method": "r²SCAN", "program": "dft", "energy_above_hull_meV_per_atom": 99, "magnetic_order": "none"}, "notes_on_the_results": {"notes": ["Without the coupling, neither edge is a threefold level that lies clear of the other bands, so no split-off energy is given."]}, "run_times": {"this_property": ["r²SCAN+SOC single point with band energies (16 atoms, 45 k-points, with a search for the band edges over many further k-points): 24 s on 16 vCPUs (Intel Xeon)."]}}